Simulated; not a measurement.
{"formula": "KY(NH2)4", "space_group": "C2/c", "property": "relaxed structure and formation energy", "method": {"name": "r²SCAN", "program": "dft", "known_error": "On compounds other than oxides and halides in our tests, it missed measured formation enthalpies by 0.06 eV per atom and volumes by 1.6% on average. Its competing phases and elements may have used one too. Put on one zero, their energies agreed within 0.13 meV per atom in nine of ten, but about one magnetic run in fifty ended in another state."}, "notes": ["The hull is built from a list of measured and predicted phases of these elements, in the same method. Most of those were relaxed by a learned potential and then loosely by DFT, which in a few left the potential's cell as it was.", "In our tests the cohesive energies of 22 transition metals missed by 0.4 eV per atom on average, and a compound carries its elements' errors in proportion.", "The formation energy leaves out zero-point energy, which matters with so much hydrogen, and in our tests those of compounds rich in N–H bonds lay 0.06 to 0.19 eV per atom below their measured enthalpies.", "A label such as N1 counts that element's sites, in the structure's order.", "The formation energy is relative to bcc K, hcp Y (ferromagnetic in r²SCAN, unlike the real metal; the moments lower that metal by about 40 meV per Y atom), N₂ molecules and H₂ molecules.", "Our list of phases has no other structure of this formula, so none was compared.", "The gap in r²SCAN is typically 20 to 30% too narrow, by our tests."], "caution": "Some of these results are doubtful; see the notes after them.", "structure": {"cell": {"a": 7.233, "b": 16.556, "c": 5.931, "beta": 120.32}, "sites": [["K", "4e", 0, 0.1945, 0.25], ["Y", "4e", 0, 0.434, 0.25], ["N", "8f", 0.2137, 0.4544, 0.7115], ["N", "8f", 0.2115, 0.3349, 0.2036], ["H", "8f", 0.1355, 0.0224, 0.2051], ["H", "8f", 0.1406, 0.1483, 0.7607], ["H", "8f", 0.1488, 0.3059, 0.0282], ["H", "8f", 0.216, 0.416, 0.8477]], "relaxed_in": "r²SCAN", "before_relaxation": {"source": "a calculated one from the Materials Project", "space_group": "C2/c", "cell": {"a": 7.359, "b": 16.927, "c": 6.04, "beta": 119.74}, "sites": [["K", "4e", 0, 0.1947, 0.25], ["Y", "4e", 0, 0.4353, 0.25], ["N", "8f", 0.2091, 0.4553, 0.7036], ["N", "8f", 0.2159, 0.337, 0.214], ["H", "8f", 0.1422, 0.0227, 0.2151], ["H", "8f", 0.145, 0.1436, 0.7669], ["H", "8f", 0.1527, 0.304, 0.0484], ["H", "8f", 0.2107, 0.4166, 0.8354]]}}, "values": {"formation_energy_eV_per_atom": -0.625, "energy_above_hull_meV_per_atom": 0, "cohesive_energy_eV_per_atom": 3.68, "band_gap_eV": 3.32, "gap_is_direct": false, "least_direct_gap_eV": 3.37, "density_g_per_cm3": 2.08, "volume_Å3_per_atom": 10.95, "magnetic_order": "none", "dimensions_of_bonding": 3, "is_polar": false, "nearest_neighbours_Å": {"N–H": 1.02, "Y–N": 2.35, "K–N": 2.87}, "neighbours": {"K": "6 N (4 at 2.87 and 2 at 3.15 Å) [KN₆ octahedron, angles 72 to 106°]", "Y": "6 N (2 at 2.35, 2 at 2.39 and 2 at 2.49 Å) [YN₆ octahedron, angles 82 to 99°]", "N1": "2 H at 1.02 Å (105° apart), 2 Y at 2.39 and 2.49 Å (Y–N–Y 98°) and 1 K at 3.15 Å", "N2": "2 H at 1.02 Å (103° apart), 1 Y at 2.35 Å and 2 K at 2.87 Å", "H1": "1 N at 1.02 Å, facing 1 N at 3.09 Å (N–H···N 140°, beyond van der Waals contact)", "H2": "1 N at 1.02 Å, facing 1 N at 2.96 Å (N–H···N 158°, beyond van der Waals contact)", "H3": "1 N at 1.02 Å", "H4": "1 N at 1.02 Å, facing 1 N at 2.52 Å (N–H···N 174°)"}, "shortest_distances_of_other_pairs_Å": {"Y–Y": 3.68, "K–K": 3.8, "K–Y": 3.95}, "lowest_mixture_of_other_formulas": [{"formula": "K(NH3)2NH2", "space_group": "C222_1", "share_of_atoms": 0.857, "formation_energy_eV_per_atom": -0.374, "structure_is_from": "the Materials Project"}, {"formula": "YN", "space_group": "Fm-3m", "share_of_atoms": 0.143, "formation_energy_eV_per_atom": -1.959, "structure_is_from": "the Materials Project"}], "energy_above_that_mixture_meV_per_atom": -25}, "notes_on_the_results": {"notes": ["DFT reaches this structure both by itself and after a learned potential has taken the relaxation's first steps. Its relaxation looked for no distortion of lower symmetry, except any that an order of spins or orbitals brings. A separate calculation of its harmonic phonons, in the same method, gave an imaginary mode. That may mean that the crystal would distort at 0 K. These values are for the structure as given.", "Through its 6 N, Y shares edges with 2 Y. That count leaves out K.", "No moments survive from a start with parallel spins.", "The band gap is indirect, from a point near k = (0.53, 1, −0.22) to Γ. The least direct gap lies at Γ. Here k is in the reciprocal axes of the conventional cell."]}, "run_times": {"relaxation_and_ground_state": ["r²SCAN single point, 3 runs (28 atoms): from 5 s (32 k-points, spin-polarised) to 10 s (175 k-points) on 16 vCPUs (AMD EPYC), summing to 24 s.", "r²SCAN relaxation, 2 runs (28 atoms): 8 s (20 k-points, 5 steps) and 10 s (32 k-points, 7 steps) on 16 vCPUs.", "r²SCAN single point with band energies, 3 runs (28 atoms, 40 k-points): from 5 s (bands at 15 k-points) to 9 s (bands at 99 k-points) on 16 vCPUs (AMD EPYC), summing to 22 s.", "Together these used 17 vCPU-minutes."]}}